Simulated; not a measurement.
{"formula": "Sc2Rh3Zn2", "space_group": "C2/m", "property": "optical response and colour of a metal", "method": {"name": "r²SCAN", "program": "dft", "known_error": "In our tests on 21 metals, its reflectance near 633 nm missed the measured one by 4 percentage points in the median, but by 19 to 28 in copper, TiN and AuAl₂, and in an earlier test by 38 in VN."}, "notes": ["The spectrum is that of independent particles, without local fields or spin–orbit coupling. The free electrons' damping isn't calculated, but taken as 0.1 eV. The transitions between bands are smeared by 0.1 eV, and their lifetimes, which would smooth peaks and dips, are left out.", "A reflectance is a flat surface's at normal incidence, and the colour is that of its mirror reflection in daylight. They and ε are means over polarisations. The film is free-standing and has that mean ε, and the sunlight is AM1.5G. The sphere is far smaller than the wavelength, and a value for a range is a mean over photon energy. The dip is the lowest clear local minimum from 390 to 750 nm, and its place is only rough.", "The lowest plasmon is taken as the first energy at which ε₁ rises through zero with an ε₂ under 2, or under 5 if that zero is sharp. The strongest peak of energy loss can lie far higher. Over 8 eV ε₁ often grazes zero, so the plasmon can be many eV wide, and another zero could have counted. Its energy hasn't been tested against measurement."], "values": {"unscreened_plasma_energy_of_free_electrons_eV": 4.08, "least_unscreened_plasma_energy_over_polarisations_eV": 3.58, "polarisation_of_plasmon_and_onset": "in the direction in which the crystal conducts best", "lowest_plasmon_eV": 12.29, "interband_onset_eV": null, "reflectance_percent": {"450 nm": 42, "550 nm": 49, "633 nm": 56, "650 nm": 56}, "permittivity_at_633_nm": {"ε1": -3.0, "ε2": 18}, "dip_in_reflectance": {"wavelength_nm": 390, "reflectance_percent": 39}, "interband_ε2": {"0.5 eV": 69, "0.75 eV": 57, "1 eV": 32, "1.25 eV": 30, "1.5 eV": 24, "2 eV": 17, "3 eV": 11, "5 eV": 9.9}, "plasmonic_quality_−ε1/ε2_at_633_nm": 0.17, "colour_CIELAB": {"L*": 76, "a*": 3, "b*": 8, "C*": 9}, "sunlight_absorbed_by_an_opaque_piece_percent": 42, "daylight_through_a_10_nm_film_percent": 30, "width_of_hyperbolic_range_eV": 0.0, "absorption_of_a_small_sphere_in_water_um2_per_um3": {"400 to 700 nm": 18, "700 to 1350 nm": 5.3}, "mean_interband_ε2_from_800_to_2500_nm": 40}, "structure": {"cell": {"a": 7.693, "b": 4.431, "c": 7.321, "beta": 118.86}, "sites": [["Sc", "4i", 0.2584, 0, 0.8392], ["Rh", "2a", 0, 0, 0], ["Rh", "4i", 0.4632, 0, 0.2807], ["Zn", "4i", 0.1831, 0, 0.3984]], "relaxed_in": "r²SCAN", "starting_structure": "a calculated one from the Alexandria database"}, "ground_state": {"method": "r²SCAN", "program": "dft", "energy_above_hull_meV_per_atom": 91, "magnetic_order": "none"}, "notes_on_the_results": {"notes": ["The free electrons' plasma energy is 4.08 eV (4.9 at 45° from a, 3.6 at 16° from c and 3.6 along b). The plasmon is given for light polarised in the direction in which the crystal conducts best. That polarisation's ε₁ first rises through zero at 2.71 eV, but with an ε₂ of 11 that is too damped to count as a plasmon. The lowest zero that is sharp, or has little loss, is the plasmon at 12.29 eV.", "Up to 8 eV, the mean ε₂ of the transitions between bands has a local peak of 16 at 3.9 eV. For light polarised in the direction in which the crystal conducts best, the ε₂ of the transitions between bands is already over 1 at 0.3 eV, the lowest energy that is looked at, so no onset is given. A clear window, in which it stays under 1 just above the plasmon, is looked for only where the plasmon lies under 5 eV.", "At 633 nm, by axis, ε is −6.6 + 16i nearly perpendicular to the ab plane, −2.7 + 19i at 4° from a and 0.41 + 18i along b. Depending on the polarisation, the reflectance runs from 52 to 58%, a contrast of 6 points.", "The absorption of a small sphere of it in water has no strong, clear peak between 0.5 and 5 eV, but rises to 52 μm² per μm³ by 5 eV. The sphere's plasmon needs ε₁ near −3.5 and a small ε₂.", "From 1.92 eV to 2.71 eV, ε₁ is negative for one polarisation and positive for another, and that is the widest of several such stretches. But to count as hyperbolic it has to be larger in size than ε₂ in both, and no such range is 0.05 eV wide. Within that stretch it comes nearest at 2.55 eV, where ε is −1.7 + 11i at 48° from a and 1.7 + 11i at 19° from c."]}, "run_times": {"this_property": ["r²SCAN single point with independent-particle optics (7 atoms, 576 k-points, 288-point k-mesh for the optics, 109 bands, k·p interpolation between the k-points): 78 s on 4 vCPUs (AMD EPYC)."]}}